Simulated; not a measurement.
{"formula": "Eu2ZnVO2S2", "space_group": "P3m1", "property": "plasma frequency and Fermi velocity", "method": {"name": "r²SCAN", "program": "The DFT code and BoltzTraP2 26.3.1", "known_error": "In our tests on 28 metals, its plasma frequencies missed the measured ones by 13% in the median and were mostly too high, most of all in the magnets Fe and FeSn, at 1.7 and 2.6 times the measured."}, "notes": ["BoltzTraP2 interpolated the bands from 231 irreducible k-points. The sums over the Fermi surface are at 300 K, without spin–orbit coupling. The plasma frequency is Drude's, unscreened. All electrons are taken to have one mean free path λ, which isn't calculated. Correlations that make electrons heavier are left out.", "r²SCAN puts europium's filled 4f states too high, so the real crystal may be a semiconductor, with no Fermi surface.", "These are the figures of the magnetic order that is given, and can change much with that order.", "The remaining notes are on the crystal's structure and ground state.", "r²SCAN can make the volume of a compound of divalent Eu 5% too small.", "r²SCAN can give a metal moments that are too large, or that the real one lacks, and can choose the wrong order."], "caution": "Some of these results are doubtful; see the notes after them.", "values": {"plasma_frequency_eV": 0.53, "rms_fermi_velocity_1e5_m_per_s": 0.8, "resistivity_times_mean_free_path_1e-16_ohm_m2": 176, "lowest_plasma_frequency_eV": 0.0, "highest_plasma_frequency_eV": 0.65, "resistivity_times_mean_free_path_along_best_axis_1e-16_ohm_m2": 117, "resistivity_times_mean_free_path_along_worst_axis_1e-16_ohm_m2": null}, "structure": {"cell": {"a": 3.823, "c": 11.668}, "sites": [["Eu", "1a", 0, 0, 0], ["Eu", "1b", "1/3", "2/3", 0.5039], ["Zn", "1c", "2/3", "1/3", 0.2388], ["V", "1c", "2/3", "1/3", 0.7357], ["O", "1c", "2/3", "1/3", 0.0771], ["O", "1c", "2/3", "1/3", 0.571], ["S", "1a", 0, 0, 0.3164], ["S", "1b", "1/3", "2/3", 0.8272]], "relaxed_in": "r²SCAN", "starting_structure": "a calculated one from the Open Quantum Materials Database"}, "ground_state": {"method": "r²SCAN", "program": "dft", "energy_above_hull_meV_per_atom": 222, "magnetic_order": "antiferromagnetic", "kind_of_order_is_decided_in_this_method": false}, "notes_on_the_results": {"notes": ["The plasma frequency is 0.65 eV in the ab plane and 0.00 along c, with a root mean square of 0.53. On their own k-mesh, these sums have 0.31 states per eV and atom at the Fermi level.", "The resistivity times λ is 117 × 10⁻¹⁶ Ω m² in the ab plane and over 100000 along c, with a harmonic mean of 176. A product of over 999 isn't given as a value, since it is only rough, and the k-mesh's noise can make it far too low.", "A plasma frequency under 0.2 eV may be mostly the k-mesh's noise.", "The remaining notes are on the crystal's structure and ground state.", "The magnetic order is undecided, since the lowest states are too close to rank with confidence.", "The V ions lie on a symmetry axis and, by a rough count from the net moment, may have their d level partly filled, and no run started from a Jahn–Teller distortion that alternates from ion to ion. So r²SCAN could have missed a gap that needs such a distortion, or an order of the orbitals or charges.", "r²SCAN puts europium's filled 4f states too high, which often closes a gap. In that functional the crystal's electrons nearly fill whole bands, so the real one may well be a semiconductor."]}, "run_times": {"this_property": ["r²SCAN single point with band energies, 5 runs (16 atoms, 441 k-points, spin-polarised): from 41 s (bands at 38 k-points) to 3.4 min (bands at 320 k-points) on 16 vCPUs, summing to 8.5 min.", "BoltzTraP2, band interpolation and Boltzmann transport, 3 runs (16 atoms, 24 bands): from 6 s (90 irreducible k-points) to 7 s (38 irreducible k-points) on 4 vCPUs (AMD EPYC), summing to 19 s.", "Together these used 2.3 vCPU-hours."]}}